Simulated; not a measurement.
{"formula": "LiAsF6", "space_group": "R-3", "property": "point defect", "of": {"defect": "Si on As's site"}, "method": {"name": "HSE06 supercell at one k-point, with the atoms held where r²SCAN left them after a search in PBEsol, and corrected for its size", "program": "VASP 6.6.1, with our DFT code for the band gap and the permittivities, and pydefect 0.10.1 for the correction", "known_error": "Only two deep acceptors' levels were checked, which were 0.06 and 0.13 eV deeper than measured; it binds localised holes less deeply than our study in r²SCAN, by up to 2 eV in the widest gaps."}, "notes": ["Charges from +3 to −1 were calculated, in a supercell of 64 atoms whose images lie 9.9 Å apart. There, at one mean-value k-point, away from Γ, VASP relaxed 17 defect structures with PBEsol, and then, with r²SCAN, the best at each charge that the defect held. A relaxation stops, often at its first step in the second functional, once it is predicted to gain under 4 meV more in the first or 8 meV in the second, and that gain is counted. One that runs out of steps may have up to 50 meV left. The size correction (after Kumagai and Oba) uses a static permittivity of 4.9 to 5.4 by axis.", "Only the nearest neighbours are listed, so longer bonds may be left out.", "The remaining notes are on the crystal's structure and ground state.", "The gap of a halide in r²SCAN is typically 25 to 35% too narrow, by our tests."], "caution": "Some of these results are doubtful; see the notes after them.", "structure": {"cell": {"a": 4.943, "c": 13.069}, "sites": [["Li", "3a", 0, 0, 0], ["As", "3b", 0, 0, 0.5], ["F", "18f", 0.0289, 0.4009, 0.2435]], "relaxed_in": "r²SCAN", "starting_structure": "a calculated one from the Materials Project"}, "values": {"host_band_gap_eV": 8.38, "stable_charges": [0, -1], "further_charges_may_be_stable": true, "transition_levels": [{"charges": "0/-1", "above_valence_band_eV": 2.26, "below_conduction_band_eV": 6.11}]}, "ground_state": {"method": "r²SCAN", "program": "our DFT code", "energy_above_hull_meV_per_atom": 0, "magnetic_order": "none"}, "repeats": [{"of": "the study of a defect in HSE06", "report": ["Our DFT code repeated one HSE06 run for each charge that counts, on the structure that was picked from VASP's runs, with its own PAW files. Counting from the valence-band top, it has (0/−1) at 2.28 eV (2.26 eV). VASP's values are in brackets. The gap, the step from the supercell's k-point to the true valence-band top and the permittivity weren't repeated. Our DFT code's orbitals weren't examined, so VASP's runs decide which states count.", "VASP finds no donor level, and the states that our DFT code repeated give none."], "run_times": {"this_calculation": ["Our DFT code, HSE06 single point, 3 runs (64 atoms, 1 k-point): from 36 s (charged cell) to 69 s on 16 vCPUs, summing to 2.6 min.", "pydefect, finite-size charge corrections: 2 s on 4 vCPUs (AMD EPYC).", "Our DFT code, r²SCAN single point with band energies (8 atoms, 6×6×6 k-mesh, bands at 26 k-points): 11 s on 4 vCPUs (Intel Xeon).", "Together these used 42 vCPU-minutes."]}}], "notes_on_the_results": {"notes": ["VASP then ran HSE06 on two of the defect's structures and on the perfect cell, with the atoms held. Those are the states that were stable in r²SCAN or might become so, and the hybrid hasn't tested any other charge. The valence-band top is the perfect cell's highest level, moved by r²SCAN's step from its k-point to the true top, and the gap of 8.4 eV is HSE06's by our DFT code.", "As the Fermi level rises through the gap, the defect's charge goes from 0 to −1. (0/−1) lies 2.26 eV above the valence-band top and 6.11 eV below the conduction-band bottom. No positive state was found to be stable in the gap (but no starting structure put a second hole into the first one's distortion).", "Counting from the valence-band top, the study from r²SCAN's energies, in the same gap, has (0/−1) at 4.14 eV. That study's energy at a charge of 0 isn't plain r²SCAN's, whose self-interaction tends to spread a carrier. The trapped hole's energy is taken from its orbital, as calculated in the same structure without that carrier.", "At a charge of −1, it has 6 F at 1.69 Å, where As had 6 F at 1.74 Å. At a charge of 0, with one unpaired electron and 97% of the atoms' spin on two F, it has 6 F at 1.63 to 1.80 Å, where As had 6 F at 1.74 Å, and lies 0.3 Å off the site.", "With self-interaction taken out, the study in r²SCAN traps a hole 4.14 eV from the valence-band top, at a charge of 0. Methods can differ by half an eV or more on such a carrier, even on one structure.", "HSE06 often makes so wide a gap too narrow, by a few tenths of an eV or, in the widest, by over 2 eV, so levels may lie further from one edge or both than is given, and one just inside the true gap may be missed."]}, "run_times": {"this_property": ["Our DFT code, r²SCAN single point (8 atoms, 100 k-points): 5 s on 4 vCPUs (Intel Xeon).", "Our DFT code, HSE06 single point with band energies (8 atoms, 4×4×4 k-mesh, bands at 2 k-points): 12 s on 16 vCPUs (Intel Xeon).", "Our DFT code, r²SCAN single point with band energies (8 atoms, 6×6×6 k-mesh, bands at 4 k-points): 7 s on 4 vCPUs (Intel Xeon).", "Our DFT code, r²SCAN DFPT Γ-point phonons, permittivity and Born charges with their ground state (8 atoms, 100 k-points, further k-points of its own for the field's response): 9 s on 16 vCPUs (AMD EPYC).", "pydefect, finite-size charge corrections, 27 runs: 1 to 3 s each on 4 vCPUs (AMD EPYC), summing to 69 s.", "Its runs, timed or not, include those on the perfect crystal, and the semilocal search for the defect's structures."]}}